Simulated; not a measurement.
{"formula": "Sc2Co3Pd", "space_group": "P6_3/mmc", "property": "optical response and colour of a metal", "method": {"name": "r²SCAN", "program": "dft", "known_error": "In our tests on 21 metals, its reflectance near 633 nm missed the measured one by 4 percentage points in the median, but by 19 to 28 in copper, TiN and AuAl₂, and in an earlier test by 38 in VN."}, "notes": ["The spectrum is that of independent particles, without local fields or spin–orbit coupling. The free electrons' damping isn't calculated, but taken as 0.1 eV. The transitions between bands are smeared by 0.1 eV, and their lifetimes, which would smooth peaks and dips, are left out.", "A reflectance is a flat surface's at normal incidence, and the colour is that of its mirror reflection in daylight. They and ε are means over polarisations. The film is free-standing and has that mean ε, and the sunlight is AM1.5G. The sphere is far smaller than the wavelength, and a value for a range is a mean over photon energy.", "These are the figures of the magnetic order that is given, and can change much with that order. The plasma energy and colour can be far off if the moments are false.", "The lowest plasmon is taken as the first energy at which ε₁ rises through zero with an ε₂ under 2, or under 5 if that zero is sharp. The strongest peak of energy loss can lie far higher. Over 8 eV ε₁ often grazes zero, so the plasmon can be many eV wide, and another zero could have counted. Its energy hasn't been tested against measurement.", "The remaining notes are on the crystal's structure and ground state.", "r²SCAN puts the magnetic metals Cr, Fe and Co too low in energy beside many of their compounds, so one that has been made can seem unstable, most of all where that element is among its competing phases.", "r²SCAN can give a metal moments that are too large, or that the real one lacks, and can choose the wrong order."], "values": {"unscreened_plasma_energy_of_free_electrons_eV": 3.12, "polarisation_of_plasmon_and_onset": "none, as they are those of the mean ε", "lowest_plasmon_eV": 9.42, "interband_onset_eV": null, "reflectance_percent": {"450 nm": 54, "550 nm": 57, "633 nm": 60, "650 nm": 60}, "permittivity_at_633_nm": {"ε1": -3.6, "ε2": 26}, "interband_ε2": {"0.5 eV": 68, "0.75 eV": 70, "1 eV": 43, "1.25 eV": 30, "1.5 eV": 28, "2 eV": 25, "3 eV": 15, "5 eV": 8.7}, "plasmonic_quality_−ε1/ε2_at_633_nm": 0.14, "colour_CIELAB": {"L*": 81, "a*": 2, "b*": 3, "C*": 4}, "sunlight_absorbed_by_an_opaque_piece_percent": 39, "daylight_through_a_10_nm_film_percent": 21, "width_of_hyperbolic_range_eV": 0.0, "absorption_of_a_small_sphere_in_water_um2_per_um3": {"400 to 700 nm": 14, "700 to 1350 nm": 4.6}, "mean_interband_ε2_from_800_to_2500_nm": 48}, "structure": {"cell": {"a": 4.812, "c": 8.795}, "sites": [["Sc", "4f", "1/3", "2/3", 0.0782], ["Co", "6h", 0.8301, 0.6602, 0.25], ["Pd", "2a", 0, 0, 0]], "relaxed_in": "r²SCAN", "starting_structure": "a calculated one from the Alexandria database"}, "ground_state": {"method": "r²SCAN", "program": "dft", "energy_above_hull_meV_per_atom": 32, "magnetic_order": "ferromagnetic"}, "notes_on_the_results": {"notes": ["The mean ε₁ first rises through zero at 0.38 eV, but with an ε₂ of 80 that is too damped to count as a plasmon. The lowest zero that is sharp, or has little loss, is the plasmon at 9.42 eV.", "Up to 8 eV, the mean ε₂ of the transitions between bands has a local peak of 82 at 0.6 eV. It is already over 1 at 0.3 eV, the lowest energy that is looked at, so no onset is given. A clear window, in which it stays under 1 just above the plasmon, is looked for only where the plasmon lies under 5 eV.", "The absorption of a small sphere of it in water has no strong, clear peak between 0.5 and 5 eV, but rises to 61 μm² per μm³ by 5 eV. The sphere's plasmon needs ε₁ near −3.5 and a small ε₂.", "From 1.30 eV to 1.86 eV, ε₁ is negative for one polarisation and positive for another, and that is the widest of several such stretches. But to count as hyperbolic it has to be larger in size than ε₂ in both, and no such range is 0.05 eV wide. Within that stretch it comes nearest at 1.43 eV, where ε is 5.1 + 28i across c and −4.5 + 25i along c."]}, "run_times": {"this_property": ["r²SCAN single point with independent-particle optics (12 atoms, 600 k-points, 211 bands, k·p interpolation between the k-points, spin-polarised): 2.9 min on 16 vCPUs (Intel Xeon)."]}}